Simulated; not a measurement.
{"formula": "Ba2EuCmO6", "space_group": "Fm-3m", "property": "orbital make-up of the electronic states", "method": {"name": "r²SCAN, with Löwdin's projections of the states", "program": "our DFT code", "known_error": "In our tests on 61 crystals, our DFT code and VASP agreed within 0.05 eV on a centre and 1 point on a share nine times in ten, but another choice of orbitals often changes a share by 10 to 60% of itself, and typically moves a centre by 0.1 eV, or by 0.3 for an early metal's d and 0.7 for a metal's p."}, "notes": ["Our DFT code projects the states on free atoms' orbitals, made orthogonal by Löwdin's method, and our own script averages over energy, so counts and shares are approximate.", "A shell's centre is the mean energy of the middle 80% of its filled states, over all its element's atoms, and its marks are the means around their 10% and 90% points. Its count includes its share of the bonds, so a formally empty shell has one too.", "What a shell has below the lowest energy that is counted, as in the 2s bands of N, O and F, is left out, so its count can be short.", "Energies are from the valence-band top, and states are counted down to −12 eV, or −17 for Ba 5p. A shell may have gaps between its marks, so its centre is a mean and needn't be a level. Weight in a distant band can pull a mark far out, and the centre too.", "In reality the 5f states of Cm are much changed by spin–orbit coupling and by correlation, which are left out, so their figures are only a rough guide.", "The shares of the highest filled and the lowest empty state are means over any states that are degenerate with them. Those within 0.3 eV can differ, since a flatter band nearby can outweigh that state.", "The rest of the states lies in shells that aren't named, such as most elements' outer s, or in no orbital, as between the atoms. Most metals' empty p shells aren't projected on, so their neighbours' counts and shares take in part of that weight.", "The empty d shell of Ba is projected on for the shares, and not for the counts.", "The d shells of Ba, Eu and Cm are wide enough to take in part of the neighbours' states, so their weight in the filled states can be too high.", "These states are calculated without spin–orbit coupling, which would split Ba 5p and Eu 4f, and could mix or swap the make-up of the band edges.", "The remaining notes are on the crystal's structure and ground state.", "Nearly all the compounds of Cm from which the hull is built are copies of like elements' compounds, so a missing competing phase is likelier than usual.", "r²SCAN puts Eu's filled 4f levels too high, which narrows the gap of a compound of divalent Eu or closes it, and its volume can be 5% too small. It also binds trivalent Eu too weakly, by about 0.6 eV for each Eu atom beyond its usual error, in our test against measurement.", "Beside the open 4f shell of trivalent Ce, Eu or Yb, the gap in r²SCAN usually opens at the 4f levels, and was 4 to 8 times too narrow in our tests on five oxides.", "With spin–orbit coupling a gap in r²SCAN is usually too narrow, so it needn't be nearer the real one than the gap without.", "r²SCAN can choose the wrong magnetic order, or give one to a crystal that really has none."], "caution": "The crystal's structure or ground state is in some doubt; see the notes after the results.", "structure": {"cell": {"a": 8.758}, "sites": [["Ba", "8c", 0.25, 0.25, 0.25], ["Eu", "4a", 0, 0, 0], ["Cm", "4b", 0.5, 0.5, 0.5], ["O", "24e", 0.2547, 0, 0]], "relaxed_in": "r²SCAN", "starting_structure": "a guess, made by putting other elements into another crystal's structure, with its cell estimated from like compounds, by learned potentials and a fit to DFT's volumes"}, "values": {"filled_shells": {"Ba 5p": {"electrons_per_atom": 5.9, "centre_eV": -12.2, "lower_mark_eV": -12.3, "upper_mark_eV": -12.1}, "Eu 5d": {"electrons_per_atom": 1.3, "centre_eV": -3.18, "lower_mark_eV": -4.0, "upper_mark_eV": -1.9}, "Eu 4f": {"electrons_per_atom": 6.2, "centre_eV": -0.94, "lower_mark_eV": -2.2, "upper_mark_eV": -0.3}, "Cm 6d": {"electrons_per_atom": 1.5, "centre_eV": -3.4, "lower_mark_eV": -4.0, "upper_mark_eV": -2.6}, "Cm 5f": {"electrons_per_atom": 6.8, "centre_eV": -2.07, "lower_mark_eV": -3.4, "upper_mark_eV": -0.6}, "O 2p": {"electrons_per_atom": 4.8, "centre_eV": -2.54, "lower_mark_eV": -3.7, "upper_mark_eV": -1.2}}, "shares_within_0.3_eV_of_the_valence_band_top_percent": {"Eu 4f": 40, "Cm 5f": 31, "O 2p": 25, "Eu 5d": 1, "the rest": 3}, "shares_within_0.3_eV_of_the_conduction_band_bottom_percent": {"Eu 4f": 57, "O 2p": 24, "Cm 5f": 13, "Eu 5d": 1, "Cm 6d": 1, "the rest": 4}, "shares_of_the_highest_filled_state_percent": {"Cm 5f": 46, "O 2p": 39, "Eu 4f": 8, "Eu 5d": 3, "the rest": 5}, "shares_of_the_lowest_empty_state_percent": {"Eu 4f": 84, "O 2p": 12, "Cm 6d": 1, "the rest": 3}, "other_spins_edge_below_the_valence_band_top_eV": 1.16, "other_spins_edge_above_the_conduction_band_bottom_eV": 2.46, "top_and_bottom_have_opposite_spins": false}, "ground_state": {"method": "r²SCAN", "program": "our DFT code", "energy_above_hull_meV_per_atom": 15, "magnetic_order": "ferromagnetic", "kind_of_order_is_decided_in_this_method": false}, "notes_on_the_results": {"notes": ["The highest energy at which Ba 5p holds most of the states is −12.03 eV, and the next band begins 7.50 eV above that.", "The remaining notes are on the crystal's structure and ground state.", "Its Eu has a moment of about 6 μB, which marks it as trivalent, or nearly so. The real trivalent ion has no moment in its ground state, since its orbital moment, which is left out here, cancels its spin. r²SCAN also puts its one empty majority-spin 4f level at or just above the Fermi level, which closes any real gap or makes it far too narrow.", "A distortion to a lower symmetry strains the crystal by up to 0.6% and shifts atoms by up to 0.05 Å, which is averaged out in the structure that is given."]}, "run_times": {"this_property": ["Our DFT code, r²SCAN single point with density of states, 2 runs (40 atoms, 75 k-points, 324-point k-mesh for the density of states, spin-polarised): 8.0 to 8.4 min each on 16 vCPUs (Intel Xeon).", "Of these, the runs added for the analysis of the shells (methods run: r²SCAN) used 2.1 vCPU-hours.", "Of these, the runs added for the analysis of the band edges (methods run: r²SCAN) used 2.2 vCPU-hours.", "A calculation may also rest on runs that weren't added for it."]}}